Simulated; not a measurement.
{"formula": "Ta2Ru3Pt3", "space_group": "Pmmm", "property": "electric field gradients and quadrupole couplings", "method": {"name": "r²SCAN", "program": "dft", "known_error": "These runs use's own PAW data, which differ from the ground state's."}, "notes": ["The gradients are for atoms at rest. Vzz is the tensor's principal value of largest size. A coupling is the size of eQVzz/h, for the isotope's tabulated quadrupole moment Q (Stone, IAEA, INDC(NDS)-0833, 2021). A site's number counts its element's sites in the structure's order.", "Spin–orbit coupling is left out, which can move the gradients at and beside Ta and Pt. In our tests it moved some heavy elements' by next to nothing, and Bi's in Bi₂Se₃ by over half."], "caution": "Some of these results are doubtful; see the notes after them.", "values": {"sites": {"Ta": {"Vzz_1e21_V_per_m2": 1.12, "asymmetry": 0.38, "isotope": "181Ta", "quadrupole_coupling_size_MHz": 85.8, "highest_NQR_line_MHz": 18.1}, "Ru1": {"Vzz_1e21_V_per_m2": -2.65, "asymmetry": 0.38, "isotope": "101Ru", "quadrupole_coupling_size_MHz": 29.4, "highest_NQR_line_MHz": 8.6}, "Ru2": {"Vzz_1e21_V_per_m2": -2.79, "asymmetry": 0.02, "isotope": "101Ru", "quadrupole_coupling_size_MHz": 31.1, "highest_NQR_line_MHz": 9.32}, "Ru3": {"Vzz_1e21_V_per_m2": -1.67, "asymmetry": 0.03, "isotope": "101Ru", "quadrupole_coupling_size_MHz": 18.6, "highest_NQR_line_MHz": 5.56}, "Pt1": {"Vzz_1e21_V_per_m2": 9.39, "asymmetry": 0.27, "Vzz_axis": "along c"}, "Pt2": {"Vzz_1e21_V_per_m2": 5.11, "asymmetry": 0.39, "Vzz_axis": "along a"}}}, "structure": {"cell": {"a": 3.9, "b": 3.985, "c": 7.673}, "sites": [["Ta", "2q", 0, 0, 0.243], ["Ru", "1b", 0.5, 0, 0], ["Ru", "1d", 0.5, 0, 0.5], ["Ru", "1e", 0, 0.5, 0], ["Pt", "1g", 0, 0.5, 0.5], ["Pt", "2t", 0.5, 0.5, 0.2491]], "relaxed_in": "r²SCAN", "starting_structure": "a calculated one from the Alexandria database"}, "ground_state": {"method": "r²SCAN", "program": "dft", "energy_above_hull_meV_per_atom": 0, "magnetic_order": "none"}, "notes_on_the_results": {"notes": ["By Löwdin's projections in the DFT code, Pt1's d orbitals hold 8.83 electrons, and dxy + dx²−y² − (dxz + dyz)/2 − dz² is +0.02, with z along the axis of Vzz; Pt2's d orbitals hold 8.79 electrons, and dxy + dx²−y² − (dxz + dyz)/2 − dz² is +0.01, with z along the axis of Vzz. These counts move charge from anions to cations, so they compare only between sites with like neighbours, and to about 0.03 electron. A positive imbalance makes Vzz more positive, but uneven p orbitals, which aren't counted, often outweigh it.", "The gradient at Pt1 and Pt2 is what is left of large parts that cancel.", "At Ta, Ru1, Ru2 and Ru3, a coarser mesh of k-points may change the gradient by up to a quarter, or by 0.04 × 10²¹ V/m² where it is small.", "We haven't compared a gradient at Pt1 and Pt2 with measurement, so the known error doesn't cover it."]}, "run_times": {"this_property": ["r²SCAN single point with electric field gradients (8 atoms, 3,328 k-points): 4.9 min on 4 vCPUs (Intel Xeon).", "r²SCAN single point with electric field gradients on a coarser k-mesh as a check (8 atoms, 1,568 k-points): 3.7 min on 4 vCPUs (Intel Xeon).", "r²SCAN single point (8 atoms, 800 k-points): 37 s on 4 vCPUs (AMD EPYC).", "Together these used 37 vCPU-minutes."]}}